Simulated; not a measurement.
{"formula": "CrTe3", "space_group": "P-1", "property": "magnetic ground state among collinear orders", "method": {"name": "r²SCAN+rVV10", "program": "dft", "known_error": "On metals of V to Ni other than oxides and halides in our tests, it told rightly whether a magnet has a net moment or is an antiferromagnet in 82 of 96, made strong magnets' net moments 14% too large on average, and gave moments to 13 of 22 that have no magnetic order. Its competing phases and elements may have used any of our builds. Put on one zero, their energies agreed within 0.13 meV per atom in nine of ten, but about one magnetic run in fifty ended in another state."}, "notes": ["The moments are spins alone, and a site's is that within a sphere whose radius is about 0.4 of its atom's shortest bond.", "A label such as Cr1 counts that element's sites, in the structure's order.", "The values with spin–orbit coupling rest on a further run, with no atom moved and the spins started along c. All the others leave it out.", "Plain r²SCAN's moments in the antiferromagnetic metals that we tested were about right where the measured ones are large, but 1 to 2 μB too high where those are about 2 μB or less. Plain r²SCAN also gives moments, small or large, to many metals that have no magnetic order."], "caution": "Some of these results are doubtful; see the notes after them.", "values": {"magnetic_order": "antiferromagnetic", "kind_of_order_is_decided_in_this_method": true, "net_moment_μB_per_formula_unit": 0.0, "site_moments_μB": {"Cr1": [2.99, -2.99], "Cr2": [3.0, -3.0], "Te5": [0.17, -0.17], "Te4": [0.21, -0.21], "Te3": [0.07, -0.07], "Te6": [0.14, -0.14]}, "with_spin_orbit": {"sizes_of_spin_moments_μB": {"Cr": 3.01, "Te": {"from": 0.02, "to": 0.21}}}, "without_it_on_the_same_k_points": {"sizes_of_spin_moments_μB": {"Cr": 3.0, "Te": {"from": 0.02, "to": 0.21}}}, "list_of_orders": [{"order": "the ground state's order (spins opposed in half of the Cr–Cr pairs at 3.70 Å, 1/4 at 4.16 Å, 3/4 at 5.78 Å, all at 7.39 Å and 3/8 at 7.43 Å)", "energy_meV_per_magnetic_atom": -18.2}, {"order": "spins opposed in half of the Cr–Cr pairs at 3.70 Å, 1/4 at 4.16 Å, 3/4 at 5.78 Å, all at 7.39 Å and 7/8 at 7.43 Å", "energy_meV_per_magnetic_atom": -15.3}, {"order": "spins opposed in none of the Cr–Cr pairs at 3.70 Å, none at 4.16 Å, all at 5.78 Å, none at 7.39 Å and all at 7.43 Å", "energy_meV_per_magnetic_atom": -1.2}, {"order": "parallel spins", "energy_meV_per_magnetic_atom": 0}, {"order": "spins opposed in all of the Cr–Cr pairs at 3.70 Å, half at 4.16 Å, half at 5.78 Å, none at 7.39 Å and 3/4 at 7.43 Å", "energy_meV_per_magnetic_atom": 6.4}]}, "structure": {"cell": {"a": 7.393, "b": 7.948, "c": 9.188, "alpha": 74.55, "beta": 70.49, "gamma": 68.41}, "sites": [["Cr", "2i", 0.1004, 0.208, 0.3437], ["Cr", "2i", 0.3952, 0.792, 0.6525], ["Te", "2i", 0.0417, 0.8148, 0.8935], ["Te", "2i", 0.2103, 0.5029, 0.7615], ["Te", "2i", 0.2282, 0.8336, 0.415], ["Te", "2i", 0.2712, 0.166, 0.5783], ["Te", "2i", 0.2987, 0.494, 0.2318], ["Te", "2i", 0.4619, 0.1707, 0.1168]], "relaxed_in": "r²SCAN+rVV10", "starting_structure": "a calculated one from the Open Quantum Materials Database"}, "ground_state": {"method": "r²SCAN+rVV10", "program": "dft", "energy_above_hull_meV_per_atom": 127}, "notes_on_the_results": {"notes": ["By their coarse meshes of k-points, the list's energies can be several meV off.", "The crystal's relaxation began in space group P2_1/m with 8 atoms in the primitive cell, and didn't keep that symmetry.", "Another structure of this formula, one from the Materials Project in space group P2_1/c, lies 124 meV per atom below the crystal.", "Spins are opposed in all of the Cr1–Cr2 pairs at 3.65 Å and in none at 3.74 Å.", "This is the lowest state found from 25 collinear starts. The list's distances and energies, per Cr, are from rougher runs with fewer k-points, on one structure from earlier in the search, far from the final one. With the two compared states relaxed and with the full k-points, this state lies 21 meV per Cr below parallel spins. The list leaves out further states, from +16.1 up.", "By our own fit to the orders' energies, the couplings compete. So a non-collinear order, which this search leaves out, is likely to be lower on the undistorted crystal, although this order's distortion can make up for that."]}}